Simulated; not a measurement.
{"formula": "Fr2K5O2Br3", "space_group": "I4/mmm", "property": "spin–orbit splittings at the band edges", "method": {"name": "r²SCAN with spin–orbit coupling", "program": "dft", "known_error": "In our tests on 11 semiconductors with no atom heavier than tellurium, r²SCAN's split-off energies were typically 5% under the measured ones (in Carrier and Wei, arXiv:cond-mat/0403409), while its gaps are usually too narrow, and its spin splittings have had only one test against measurement (Sakano et al., arXiv:1205.3005)."}, "notes": ["The bands, and so the gap, were made self-consistent with spin–orbit coupling, with no atom moved.", "The crystal has an inversion, which with time reversal keeps every level twofold, so no band's spins are split.", "The remaining notes are on the crystal's structure and ground state.", "Nearly all the compounds of Fr from which the hull is built are copies of like elements' compounds, so a missing competing phase is likelier than usual.", "The gap in r²SCAN+rVV10 is typically 20 to 30% too narrow, by our tests."], "values": {"r²SCAN_gap_without_the_coupling_eV": 1.41, "r²SCAN_gap_with_the_coupling_eV": 1.4, "valence_top_at": "Γ", "conduction_bottom_at": "Γ", "valence_spin_splitting_meV": 0, "valence_spin_splitting_coefficient_α_eV_Å": 0, "conduction_spin_splitting_meV": 0, "conduction_spin_splitting_coefficient_α_eV_Å": 0}, "structure": {"cell": {"a": 5.224, "c": 28.087}, "sites": [["Fr", "4e", 0, 0, 0.1912], ["K", "2a", 0, 0, 0], ["K", "8g", 0, 0.5, 0.0896], ["O", "4e", 0, 0, 0.0923], ["Br", "2b", 0, 0, 0.5], ["Br", "4e", 0, 0, 0.3323]], "relaxed_in": "r²SCAN+rVV10", "starting_structure": "a guess, made by putting other elements into another crystal's structure, with its cell estimated from like compounds, by learned potentials and a fit to DFT's volumes"}, "ground_state": {"method": "r²SCAN+rVV10", "program": "dft", "energy_above_hull_meV_per_atom": 0, "magnetic_order": "none"}, "notes_on_the_results": {"notes": ["Without the coupling, neither edge is a threefold level that lies clear of the other bands, so no split-off energy is given."]}, "run_times": {"this_property": ["r²SCAN single point, 2 runs (12 atoms): 9 s (25 k-points) and 14 s (100 k-points) on 4 vCPUs (Intel Xeon).", "r²SCAN single point with band energies, 2 runs (12 atoms, 25 k-points): 12 s (bands at 3 k-points) and 23 s (bands at 29 k-points) on 4 vCPUs (Intel Xeon).", "r²SCAN+SOC single point with band energies (12 atoms, 25 k-points, with a search for the band edges over many further k-points): 50 s on 16 vCPUs (AMD EPYC).", "Together these used 17 vCPU-minutes."]}}